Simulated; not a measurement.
{"material": "TiGe₂ on CdTe(001)", "family": "semiconductors under one contact", "design": {"semiconductor": "CdTe", "face": "(001)", "contact": "TiGe2"}, "name": "TiGe₂ on CdTe(001)", "semiconductor": "CdTe", "semiconductor_face": "(001)", "contact": "TiGe2", "contact_structure": "C54", "contact_space_group": "Fddd", "spin": "none, so any magnetic order is left out", "terminating_element": null, "segregated_element": null, "method": "Periodic cells of alternating semiconductor and contact, each with two interfaces and its own orientation of the contact, which takes the strain. The learned potential PET-MAD chose each cell's endings and arrangement. Our DFT code then relaxed all but the semiconductor's middle in r²SCAN (PAW, 480 eV). A barrier joins r²SCAN's Fermi level to the bulk's HSE06 band edges through the electrostatic potential in that middle, with spin–orbit coupling in the valence edge. It and the interface energy are means of the cell's two interfaces. The interface energy is against the bulk semiconductor and the strained contact, whose strain energy is the learned potential's, at the chemical potentials given, which are in the middle of any range that is left free, and against the pure element for any added atoms. That with no reservoir has each cell at the potentials that favour it least, of those that the two crystals allow. A relaxation has settled once its forces are under 0.12 eV/Å and the next step promises under 0.03 eV, or once they are under 0.35 eV/Å and two steps have gained under 0.03 eV.", "check_against_measurements": {"summary": "The calculated electron barriers were compared with 84 published values, for cleanly laid metals and a few silicides on 16 semiconductors, and their difference between two semiconductors under one contact was 0.42 eV off (root mean square), or 0.38 eV without two partly finished cases. Diamond, SiC, GaN and ZnO were then set aside, as their barriers had been 0.6 to 1.2 eV off in separate checks of changing the contact, and on the other eleven it was 0.30 eV off, against 0.58 eV for predicting none, with barriers that were 0.16 eV too low on average, and nearly 0.4 eV on ZnS, ZnTe and CdTe. The difference between two contacts on one III–V crystal was worse than predicting none, and so was that between two nitrides or other such compounds on Si or Ge. On Ge, counting a later comparison, six of the seven contacts that were calculated under 0.35 eV measure 0.49 to 0.60. The ordered alloys, InAs, GaSb, AlSb, AlP, BP, BAs, BeTe, CdSe, the polar faces of CdS, compound contacts on any of these but Si and Ge, hole barriers, interface energies and the effect of changing the face are unchecked.", "properties": {"electron barrier": {"bar": "missed, with an error in a change of 0.42 eV, against a bar of 0.40 and 1.50 for predicting no change, once two partly finished cases are counted", "least_change_taken_as_resolved": "0.45 eV"}}, "failed": {"a barrier's change between two contacts on one III–V crystal": "an error in a change of 0.22 eV, against a bar of 0.40 and 0.17 for predicting no change", "a barrier's change between two nitrides or other such compounds on Si or Ge": "an error in a change of 0.36 eV, against a bar of 0.40 and 0.26 for predicting no change"}}, "notes": ["every interface is clean and at 0 K; the search lets the outer 3 to 4 Å of each crystal mix, which for a reactive metal can take up most or all of the contact, as that may be only 11 Å thick", "the search is short and can miss the lowest arrangement, and the barriers have no image lowering or band bending", "the k-mesh is shifted to leave out the zone's centre, so states at a band's very edge aren't sampled; a negative barrier means that the Fermi level lies in the band, and its size is rough", "VASP supplied the band edges' small steps from the k-mesh to the true extrema, and the spin–orbit shift"], "caution": "Some of these results are doubtful; see the notes after them.", "electron_barrier_eV": 0.32, "hole_barrier_eV": 0.92, "hse06_band_gap_eV": 1.24, "interface_energy_J_per_m2": 0.89, "interface_energy_with_no_reservoir_J_per_m2": 1.3, "values_are": "means over the cells", "cells_without_a_result": 0, "barrier_standard_error_eV": 0.13, "barrier_standard_error_is": "from the difference between a cell's two interfaces", "chemical_potentials_against_the_elements_eV": {"Cd": -0.57, "Te": -0.57, "Ti": -0.6, "Ge": -0.3}, "cells": [{"contact_face": "(113)", "contact_strains_percent": [6.3, 3.3], "area_angstrom2": 86.1, "formula": "Cd28Ge43Te33Ti25", "electron_barrier_eV": 0.31, "hole_barrier_eV": 0.94, "interface_energy_J_per_m2": 0.88, "k_mesh": [4, 4, 1], "largest_force_eV_per_angstrom": 0.073, "relaxation_settled": true, "thickest_mixed_layer_angstrom": 0.0, "contact_atoms": 68, "contact_atoms_over_3.6_angstrom_from_the_semiconductors": 46, "structure_from_the_learned_potential": {"lattice_angstrom": [[-9.278, 0.0, 0.0], [-4.639, -9.278, 0.0], [-5.408, -2.769, 38.885]], "species": ["Ti", "Ti", "Ti", "Ti", "Ge", "Ge", "Ge", "Ge", "Ge", "Ge", "Ge", "Ti", "Ti", "Ge", "Ti", "Ti", "Ge", "Ti", "Ge", "Te", "Te", "Te", "Te", "Cd", "Cd", "Cd", "Cd", "Te", "Te", "Te", "Te", "Cd", "Cd", "Cd", "Cd", "Te", "Te", "Te", "Te", "Cd", "Cd", "Cd", "Cd", "Te", "Te", "Te", "Te", "Cd", "Cd", "Cd", "Cd", "Te", "Te", "Te", "Te", "Cd", "Cd", "Cd", "Cd", "Te", "Te", "Te", "Te", "Cd", "Cd", "Cd", "Cd", "Te", "Te", "Te", "Te", "Cd", "Cd", "Cd", "Cd", "Te", "Te", "Te", "Te", "Te", "Ge", "Ti", "Ti", "Ti", "Ge", "Ti", "Ge", "Ge", "Ge", "Ge", "Ge", "Ge", "Ge", "Ti", "Ti", "Ti", "Ti", "Ge", "Ge", "Ge", "Ge", "Ge", "Ge", "Ge", "Ge", "Ti", "Ti", "Ti", "Ti", "Ge", "Ge", "Ge", "Ge", "Ge", "Ge", "Ge", "Ge", "Ti", "Ti", "Ti", "Ti", "Ge", "Ge", "Ge", "Ge", "Ge", "Ge", "Ge", "Ge"], "cartesian_positions_angstrom": [[-3.918, -3.779, -16.292], [-10.844, -8.518, -16.156], [-8.603, -1.869, -15.854], [-6.302, -6.31, -15.654], [-3.644, -1.15, -15.622], [-10.832, -5.754, -15.445], [-6.165, -3.508, -14.876], [-1.545, -2.888, -14.726], [-12.89, -8.92, -14.515], [-8.479, -7.1, -14.295], [-3.903, -5.327, -14.209], [-1.79, -0.004, -13.903], [-8.564, -4.31, -13.921], [-4.794, -0.049, -13.732], [-3.773, -2.626, -13.401], [-11.186, -7.256, -13.339], [-4.98, -7.244, -13.202], [-6.726, -1.656, -13.102], [-9.248, -1.7, -13.164], [-11.353, -4.802, -11.757], [-6.807, -4.057, -11.564], [-2.631, -0.771, -11.337], [-11.66, -8.994, -11.134], [-4.415, -4.728, -10.011], [-9.142, -4.498, -9.894], [-0.255, -0.105, -9.826], [-9.333, -9.267, -9.569], [-4.689, -6.963, -8.295], [-9.241, -6.824, -8.197], [-4.622, -2.462, -8.194], [-9.269, -2.326, -8.109], [-6.912, -2.332, -6.532], [-2.342, -2.329, -6.528], [-6.938, -6.94, -6.539], [-11.625, -6.952, -6.596], [-6.959, 0.0, -4.92], [-2.32, 0.0, -4.92], [-6.959, -4.639, -4.92], [-11.598, -4.639, -4.92], [-4.639, -4.639, -3.28], [-9.278, -4.639, -3.28], [0.0, 0.0, -3.28], [-4.639, 0.0, -3.28], [-4.639, -2.32, -1.64], [-9.278, -2.32, -1.64], [-4.639, -6.959, -1.64], [-9.278, -6.959, -1.64], [-11.598, -6.959, 0.0], [-6.959, -6.959, 0.0], [-6.959, -2.32, 0.0], [-2.32, -2.32, 0.0], [-11.598, -4.639, 1.64], [-6.959, -4.639, 1.64], [-6.959, 0.0, 1.64], [-2.32, 0.0, 1.64], [-9.278, -9.278, 3.28], [-4.639, -9.278, 3.28], [-4.639, -4.639, 3.28], [-9.278, -4.639, 3.28], [-9.278, -6.959, 4.92], [-4.639, -6.959, 4.92], [-4.639, -2.32, 4.92], [-9.278, -2.32, 4.92], [-2.327, -2.193, 6.543], [-6.93, -2.314, 6.572], [-11.577, -6.88, 6.557], [-6.944, -7.059, 6.52], [-7.233, -9.252, 8.194], [-7.06, -4.705, 8.166], [-11.51, -9.237, 8.225], [-2.566, -4.576, 8.23], [-0.146, -0.103, 9.435], [-9.454, -4.448, 9.659], [-4.849, -5.224, 9.826], [-5.785, -0.26, 10.801], [-8.566, -2.246, 11.224], [-4.886, -7.436, 11.581], [-3.222, -1.048, 11.664], [-9.896, -6.188, 11.896], [-4.988, -4.169, 12.766], [-11.712, -8.883, 13.046], [-7.133, -8.229, 13.312], [-9.542, -3.706, 13.29], [-12.094, -6.12, 13.69], [-7.504, -5.426, 13.748], [-4.917, -1.495, 13.794], [-9.629, -0.66, 13.989], [-2.559, -3.349, 14.522], [-9.527, -8.082, 14.57], [-7.302, -2.534, 14.644], [-4.965, -7.211, 14.85], [-2.706, -0.519, 15.367], [-9.642, -5.124, 15.396], [-11.929, -8.999, 15.542], [-4.86, -4.371, 15.534], [-7.299, -6.95, 16.03], [-9.538, -2.34, 16.055], [-4.971, -1.685, 16.302], [-11.912, -6.278, 16.27], [-7.222, -4.194, 16.741], [-4.923, -8.873, 16.883], [-9.525, -7.898, 17.172], [-2.533, -3.244, 17.146], [-7.191, -1.158, 17.695], [-4.876, -5.787, 17.686], [-9.459, -5.097, 17.926], [-2.52, -0.48, 17.961], [-4.834, -3.06, 18.452], [-11.826, -7.703, 18.446], [-7.138, -7.01, 18.623], [-9.449, -2.342, 18.643], [-4.792, -0.304, 19.288], [-2.47, -4.934, 19.233], [-7.112, -3.969, 19.45], [-4.789, -8.644, 19.562], [-9.398, -6.549, 20.048], [-2.397, -1.89, 20.135], [-7.091, -1.203, 20.268], [-4.746, -5.838, 20.257], [-7.103, -8.417, 20.826], [-9.405, -3.806, 20.757], [-4.696, -3.083, 21.007], [-11.604, -7.786, 21.01], [-7.028, -5.655, 21.549], [-9.337, -0.987, 21.754], [-4.691, -0.124, 21.985], [-2.356, -4.702, 21.906], [-6.919, -2.55, 22.457], [-4.55, -7.305, 22.411]]}, "structure_relaxed_in_r2scan": {"lattice_angstrom": [[-9.278, 0.0, 0.0], [-4.639, -9.278, 0.0], [-5.524, -2.782, 38.889]], "species": ["Ti", "Ti", "Ti", "Ti", "Ge", "Ge", "Ge", "Ge", "Ge", "Ge", "Ge", "Ti", "Ti", "Ge", "Ti", "Ti", "Ge", "Ti", "Ge", "Te", "Te", "Te", "Te", "Cd", "Cd", "Cd", "Cd", "Te", "Te", "Te", "Te", "Cd", "Cd", "Cd", "Cd", "Te", "Te", "Te", "Te", "Cd", "Cd", "Cd", "Cd", "Te", "Te", "Te", "Te", "Cd", "Cd", "Cd", "Cd", "Te", "Te", "Te", "Te", "Cd", "Cd", "Cd", "Cd", "Te", "Te", "Te", "Te", "Cd", "Cd", "Cd", "Cd", "Te", "Te", "Te", "Te", "Cd", "Cd", "Cd", "Cd", "Te", "Te", "Te", "Te", "Te", "Ge", "Ti", "Ti", "Ti", "Ge", "Ti", "Ge", "Ge", "Ge", "Ge", "Ge", "Ge", "Ge", "Ti", "Ti", "Ti", "Ti", "Ge", "Ge", "Ge", "Ge", "Ge", "Ge", "Ge", "Ge", "Ti", "Ti", "Ti", "Ti", "Ge", "Ge", "Ge", "Ge", "Ge", "Ge", "Ge", "Ge", "Ti", "Ti", "Ti", "Ti", "Ge", "Ge", "Ge", "Ge", "Ge", "Ge", "Ge", "Ge"], "cartesian_positions_angstrom": [[-3.896, -3.754, -16.335], [-10.855, -8.516, -16.171], [-8.584, -1.854, -15.894], [-6.307, -6.311, -15.64], [-3.648, -1.164, -15.629], [-10.792, -5.746, -15.447], [-6.132, -3.569, -14.822], [-1.532, -2.909, -14.694], [-12.931, -8.852, -14.578], [-8.438, -7.102, -14.24], [-3.954, -5.323, -14.25], [-1.752, 0.031, -13.918], [-8.543, -4.314, -13.953], [-4.815, -0.072, -13.774], [-3.771, -2.639, -13.416], [-11.147, -7.243, -13.344], [-4.962, -7.223, -13.128], [-6.702, -1.708, -13.059], [-9.192, -1.674, -13.213], [-11.403, -4.783, -11.76], [-6.855, -4.097, -11.556], [-2.606, -0.785, -11.37], [-11.68, -8.996, -11.159], [-4.443, -4.752, -10.017], [-9.177, -4.483, -9.907], [-0.261, -0.105, -9.828], [-9.317, -9.269, -9.618], [-4.707, -6.978, -8.265], [-9.261, -6.836, -8.212], [-4.638, -2.455, -8.203], [-9.284, -2.324, -8.092], [-6.918, -2.33, -6.542], [-2.366, -2.326, -6.538], [-6.967, -6.941, -6.548], [-11.633, -6.956, -6.605], [-6.959, 0.0, -4.92], [-2.32, 0.0, -4.92], [-6.959, -4.639, -4.92], [-11.598, -4.639, -4.92], [-4.639, -4.639, -3.28], [-9.278, -4.639, -3.28], [0.0, 0.0, -3.28], [-4.639, 0.0, -3.28], [-4.639, -2.32, -1.64], [-9.278, -2.32, -1.64], [-4.639, -6.959, -1.64], [-9.278, -6.959, -1.64], [-11.598, -6.959, 0.0], [-6.959, -6.959, 0.0], [-6.959, -2.32, 0.0], [-2.32, -2.32, 0.0], [-11.598, -4.639, 1.64], [-6.959, -4.639, 1.64], [-6.959, 0.0, 1.64], [-2.32, 0.0, 1.64], [-9.278, -9.278, 3.28], [-4.639, -9.278, 3.28], [-4.639, -4.639, 3.28], [-9.278, -4.639, 3.28], [-9.278, -6.959, 4.92], [-4.639, -6.959, 4.92], [-4.639, -2.32, 4.92], [-9.278, -2.32, 4.92], [-2.327, -2.192, 6.555], [-6.937, -2.301, 6.583], [-11.58, -6.875, 6.573], [-6.945, -7.053, 6.529], [-7.234, -9.245, 8.199], [-7.062, -4.69, 8.164], [-11.492, -9.231, 8.238], [-2.539, -4.573, 8.246], [-0.141, -0.116, 9.434], [-9.432, -4.471, 9.719], [-4.843, -5.216, 9.821], [-5.748, -0.28, 10.834], [-8.53, -2.23, 11.225], [-4.904, -7.432, 11.585], [-3.166, -1.12, 11.683], [-9.869, -6.247, 11.945], [-5.004, -4.165, 12.723], [-11.71, -8.875, 13.037], [-7.118, -8.242, 13.311], [-9.479, -3.726, 13.273], [-12.14, -6.042, 13.674], [-7.428, -5.384, 13.766], [-4.87, -1.51, 13.79], [-9.544, -0.589, 14.026], [-2.481, -3.326, 14.49], [-9.444, -8.14, 14.55], [-7.272, -2.513, 14.561], [-4.939, -7.174, 14.81], [-2.656, -0.52, 15.363], [-9.605, -5.078, 15.404], [-11.869, -8.938, 15.545], [-4.788, -4.356, 15.532], [-7.253, -6.977, 16.019], [-9.506, -2.34, 16.053], [-4.934, -1.636, 16.313], [-11.863, -6.235, 16.253], [-7.199, -4.101, 16.706], [-4.904, -8.776, 16.892], [-9.515, -7.913, 17.161], [-2.512, -3.292, 17.106], [-7.175, -1.209, 17.676], [-4.826, -5.809, 17.682], [-9.461, -5.081, 17.924], [-2.538, -0.469, 17.946], [-4.844, -3.088, 18.431], [-11.843, -7.73, 18.438], [-7.127, -6.966, 18.639], [-9.463, -2.287, 18.669], [-4.828, -0.254, 19.321], [-2.488, -4.865, 19.263], [-7.145, -4.05, 19.419], [-4.823, -8.767, 19.567], [-9.439, -6.614, 20.006], [-2.466, -1.934, 20.118], [-7.162, -1.177, 20.263], [-4.783, -5.822, 20.251], [-7.189, -8.437, 20.817], [-9.45, -3.871, 20.74], [-4.768, -3.078, 20.986], [-11.688, -7.749, 21.021], [-7.082, -5.628, 21.589], [-9.401, -1.005, 21.85], [-4.761, -0.178, 22.033], [-2.416, -4.783, 21.935], [-7.028, -2.595, 22.43], [-4.679, -7.319, 22.389]]}}, {"contact_face": "(131)", "contact_strains_percent": [6.7, 2.0], "area_angstrom2": 86.1, "formula": "Cd28Ge47Te32Ti26", "electron_barrier_eV": 0.34, "hole_barrier_eV": 0.9, "interface_energy_J_per_m2": 0.9, "rough_electron_barriers_at_the_semiconductors_upper_and_lower_faces_from_the_field_in_its_middle_eV": [0.61, 0.07], "k_mesh": [4, 4, 1], "largest_force_eV_per_angstrom": 0.047, "relaxation_settled": true, "thickest_mixed_layer_angstrom": 0.0, "contact_atoms": 73, "contact_atoms_over_3.6_angstrom_from_the_semiconductors": 54, "structure_from_the_learned_potential": {"lattice_angstrom": [[-9.278, 0.0, 0.0], [-4.639, -9.278, 0.0], [-4.74, -0.374, 39.716]], "species": ["Ge", "Ge", "Ge", "Ge", "Ti", "Ti", "Ge", "Ge", "Ge", "Ge", "Ti", "Ti", "Ti", "Ge", "Ti", "Ge", "Ge", "Ge", "Ti", "Ti", "Ge", "Ge", "Ge", "Ge", "Ti", "Te", "Te", "Te", "Te", "Cd", "Cd", "Cd", "Cd", "Te", "Te", "Te", "Te", "Cd", "Cd", "Cd", "Cd", "Te", "Te", "Te", "Te", "Cd", "Cd", "Cd", "Cd", "Te", "Te", "Te", "Te", "Cd", "Cd", "Cd", "Cd", "Te", "Te", "Te", "Te", "Cd", "Cd", "Cd", "Cd", "Te", "Te", "Te", "Te", "Cd", "Cd", "Cd", "Cd", "Te", "Te", "Te", "Te", "Cd", "Cd", "Cd", "Te", "Cd", "Te", "Te", "Te", "Ti", "Ge", "Ge", "Ge", "Ti", "Ti", "Ge", "Ge", "Ge", "Ti", "Ti", "Ge", "Ti", "Ge", "Ti", "Ge", "Ge", "Ge", "Ti", "Ti", "Ge", "Ge", "Ge", "Ge", "Ge", "Ge", "Ti", "Ti", "Ge", "Ge", "Ge", "Ge", "Ti", "Ti", "Ge", "Ge", "Ge", "Ge", "Ti", "Ti", "Ge", "Ge", "Ge", "Ge", "Ti", "Ti", "Ge", "Ge"], "cartesian_positions_angstrom": [[-9.024, -0.604, -16.83], [-2.75, -0.612, -16.698], [-5.002, -5.272, -16.668], [-11.279, -5.259, -16.745], [-8.197, -5.224, -16.743], [-5.86, -0.593, -16.691], [-9.688, -3.079, -16.213], [-9.065, -7.681, -16.267], [-12.055, -7.747, -16.17], [-6.659, -3.079, -16.166], [-5.86, -7.778, -16.128], [-3.474, -3.12, -16.104], [-1.212, -1.197, -14.445], [-6.724, -5.999, -14.463], [-3.437, -5.878, -14.377], [-7.618, -1.312, -14.33], [-4.394, -1.399, -14.327], [-9.737, -5.988, -14.222], [-10.546, -8.553, -13.994], [-8.115, -3.894, -13.978], [-4.265, -8.326, -13.951], [-7.701, -8.392, -13.946], [-5.135, -3.881, -13.878], [-11.038, -3.705, -13.866], [-6.176, -2.067, -12.338], [-1.815, -0.246, -11.68], [-2.807, -4.922, -11.588], [-7.447, -4.191, -11.263], [-11.094, -8.86, -11.26], [-4.047, -0.133, -9.853], [-4.947, -4.624, -9.793], [-8.965, 0.018, -9.825], [-9.843, -4.77, -9.797], [-4.605, -6.948, -8.201], [-9.172, -7.036, -8.223], [-9.369, -2.343, -8.243], [-4.656, -2.329, -8.168], [-7.051, -2.319, -6.559], [-2.331, -2.317, -6.511], [-6.902, -6.95, -6.518], [-11.513, -6.969, -6.562], [-6.959, 0.0, -4.92], [-2.32, 0.0, -4.92], [-6.959, -4.639, -4.92], [-11.598, -4.639, -4.92], [-4.639, -4.639, -3.28], [-9.278, -4.639, -3.28], [0.0, 0.0, -3.28], [-4.639, 0.0, -3.28], [-4.639, -2.32, -1.64], [-9.278, -2.32, -1.64], [-4.639, -6.959, -1.64], [-9.278, -6.959, -1.64], [-11.598, -6.959, 0.0], [-6.959, -6.959, 0.0], [-6.959, -2.32, 0.0], [-2.32, -2.32, 0.0], [-11.598, -4.639, 1.64], [-6.959, -4.639, 1.64], [-6.959, 0.0, 1.64], [-2.32, 0.0, 1.64], [-9.278, -9.278, 3.28], [-4.639, -9.278, 3.28], [-4.639, -4.639, 3.28], [-9.278, -4.639, 3.28], [-9.278, -6.959, 4.92], [-4.639, -6.959, 4.92], [-4.639, -2.32, 4.92], [-9.278, -2.32, 4.92], [-2.336, -2.436, 6.572], [-6.964, -2.299, 6.535], [-11.601, -6.805, 6.534], [-6.965, -6.963, 6.59], [-11.162, -4.641, 8.24], [-11.567, -9.213, 8.128], [-6.989, -4.596, 8.209], [-2.435, -0.055, 8.217], [-4.396, -4.687, 9.302], [-9.272, -0.014, 9.634], [-9.382, -9.177, 9.96], [-5.268, -6.919, 11.031], [-7.633, -5.042, 11.011], [-4.377, -2.476, 11.186], [-10.029, -6.551, 11.358], [-8.152, -1.932, 11.69], [-6.057, -3.323, 13.309], [-8.749, -7.508, 13.61], [-9.842, -2.754, 13.668], [-12.121, -7.494, 13.63], [-5.886, -7.158, 13.655], [-3.349, -2.63, 13.708], [-1.972, -0.427, 13.917], [-4.111, -5.153, 13.941], [-7.726, -5.168, 14.01], [-10.597, -5.326, 14.159], [-8.132, -0.661, 14.192], [-5.263, -0.851, 14.295], [-10.5, -8.01, 15.821], [-5.082, -3.319, 15.848], [-8.261, -3.365, 15.894], [-4.358, -7.999, 15.845], [-7.31, -8.067, 15.971], [-1.99, -3.418, 15.977], [-5.924, -5.83, 16.301], [-3.492, -1.231, 16.449], [-9.721, -1.202, 16.479], [-8.995, -5.89, 16.397], [-12.026, -5.892, 16.496], [-6.766, -1.224, 16.471], [-9.064, -8.757, 18.167], [-6.706, -4.116, 18.158], [-3.626, -4.078, 18.225], [-5.885, -8.74, 18.299], [-12.051, -8.747, 18.314], [-9.688, -4.147, 18.273], [-4.453, -6.571, 18.724], [-2.082, -1.971, 18.785], [-8.21, -2.002, 18.802], [-10.517, -6.648, 18.812], [-7.436, -6.639, 18.858], [-5.097, -1.985, 18.883], [-9.042, -0.217, 20.574], [-11.375, -4.856, 20.553], [-8.25, -4.85, 20.627], [-5.965, -0.202, 20.617], [-2.773, -0.274, 20.665], [-5.117, -4.888, 20.642], [-9.073, -7.359, 21.139], [-6.778, -2.713, 21.133], [-3.602, -2.767, 21.155], [-5.957, -7.394, 21.134], [-12.05, -7.367, 21.256], [-9.751, -2.75, 21.268]]}, "structure_relaxed_in_r2scan": {"lattice_angstrom": [[-9.278, 0.0, 0.0], [-4.639, -9.278, 0.0], [-4.678, -0.299, 39.705]], "species": ["Ge", "Ge", "Ge", "Ge", "Ti", "Ti", "Ge", "Ge", "Ge", "Ge", "Ti", "Ti", "Ti", "Ge", "Ti", "Ge", "Ge", "Ge", "Ti", "Ti", "Ge", "Ge", "Ge", "Ge", "Ti", "Te", "Te", "Te", "Te", "Cd", "Cd", "Cd", "Cd", "Te", "Te", "Te", "Te", "Cd", "Cd", "Cd", "Cd", "Te", "Te", "Te", "Te", "Cd", "Cd", "Cd", "Cd", "Te", "Te", "Te", "Te", "Cd", "Cd", "Cd", "Cd", "Te", "Te", "Te", "Te", "Cd", "Cd", "Cd", "Cd", "Te", "Te", "Te", "Te", "Cd", "Cd", "Cd", "Cd", "Te", "Te", "Te", "Te", "Cd", "Cd", "Cd", "Te", "Cd", "Te", "Te", "Te", "Ti", "Ge", "Ge", "Ge", "Ti", "Ti", "Ge", "Ge", "Ge", "Ti", "Ti", "Ge", "Ti", "Ge", "Ti", "Ge", "Ge", "Ge", "Ti", "Ti", "Ge", "Ge", "Ge", "Ge", "Ge", "Ge", "Ti", "Ti", "Ge", "Ge", "Ge", "Ge", "Ti", "Ti", "Ge", "Ge", "Ge", "Ge", "Ti", "Ti", "Ge", "Ge", "Ge", "Ge", "Ti", "Ti", "Ge", "Ge"], "cartesian_positions_angstrom": [[-9.009, -0.619, -16.801], [-2.755, -0.63, -16.727], [-5.03, -5.249, -16.706], [-11.258, -5.304, -16.73], [-8.199, -5.244, -16.721], [-5.866, -0.59, -16.712], [-9.713, -3.109, -16.243], [-9.01, -7.709, -16.255], [-12.078, -7.782, -16.179], [-6.643, -3.097, -16.121], [-5.863, -7.806, -16.155], [-3.423, -3.147, -16.082], [-1.219, -1.24, -14.466], [-6.645, -6.006, -14.447], [-3.436, -5.885, -14.404], [-7.648, -1.331, -14.286], [-4.424, -1.39, -14.415], [-9.797, -5.995, -14.265], [-10.527, -8.6, -14.015], [-8.112, -3.922, -13.993], [-4.263, -8.316, -13.934], [-7.608, -8.42, -13.953], [-5.102, -3.904, -13.83], [-11.028, -3.717, -13.841], [-6.137, -2.09, -12.335], [-1.863, -0.32, -11.674], [-2.766, -4.936, -11.574], [-7.401, -4.243, -11.285], [-11.136, -8.89, -11.278], [-4.093, -0.061, -9.851], [-4.917, -4.594, -9.81], [-9.012, 0.054, -9.852], [-9.805, -4.68, -9.813], [-4.614, -6.928, -8.199], [-9.183, -6.981, -8.225], [-9.358, -2.3, -8.226], [-4.657, -2.299, -8.168], [-7.038, -2.319, -6.567], [-2.335, -2.316, -6.524], [-6.917, -6.95, -6.53], [-11.523, -6.968, -6.576], [-6.959, 0.0, -4.92], [-2.32, 0.0, -4.92], [-6.959, -4.639, -4.92], [-11.598, -4.639, -4.92], [-4.639, -4.639, -3.28], [-9.278, -4.639, -3.28], [0.0, 0.0, -3.28], [-4.639, 0.0, -3.28], [-4.639, -2.32, -1.64], [-9.278, -2.32, -1.64], [-4.639, -6.959, -1.64], [-9.278, -6.959, -1.64], [-11.598, -6.959, 0.0], [-6.959, -6.959, 0.0], [-6.959, -2.32, 0.0], [-2.32, -2.32, 0.0], [-11.598, -4.639, 1.64], [-6.959, -4.639, 1.64], [-6.959, 0.0, 1.64], [-2.32, 0.0, 1.64], [-9.278, -9.278, 3.28], [-4.639, -9.278, 3.28], [-4.639, -4.639, 3.28], [-9.278, -4.639, 3.28], [-9.278, -6.959, 4.92], [-4.639, -6.959, 4.92], [-4.639, -2.32, 4.92], [-9.278, -2.32, 4.92], [-2.338, -2.446, 6.571], [-6.967, -2.339, 6.545], [-11.6, -6.812, 6.545], [-6.968, -6.974, 6.61], [-11.186, -4.644, 8.244], [-11.596, -9.242, 8.087], [-7.037, -4.619, 8.245], [-2.455, -0.079, 8.211], [-4.428, -4.697, 9.3], [-9.292, -0.056, 9.636], [-9.425, -9.225, 9.93], [-5.186, -6.937, 11.039], [-7.633, -5.121, 11.101], [-4.4, -2.499, 11.229], [-10.072, -6.706, 11.334], [-8.15, -1.938, 11.685], [-6.095, -3.288, 13.496], [-8.84, -7.46, 13.648], [-9.837, -2.775, 13.638], [-12.119, -7.514, 13.608], [-5.91, -7.136, 13.652], [-3.364, -2.6, 13.708], [-1.933, -0.429, 13.971], [-4.133, -5.16, 13.93], [-7.796, -5.139, 13.997], [-10.616, -5.282, 14.197], [-8.163, -0.675, 14.186], [-5.254, -0.736, 14.258], [-10.522, -7.995, 15.857], [-5.016, -3.345, 15.92], [-8.29, -3.346, 15.906], [-4.342, -7.997, 15.86], [-7.349, -8.037, 15.959], [-1.987, -3.38, 15.982], [-5.926, -5.83, 16.326], [-3.464, -1.209, 16.472], [-9.743, -1.203, 16.483], [-9.023, -5.886, 16.437], [-12.072, -5.857, 16.441], [-6.719, -1.263, 16.426], [-9.073, -8.755, 18.218], [-6.712, -4.127, 18.199], [-3.588, -4.062, 18.232], [-5.884, -8.711, 18.269], [-12.073, -8.726, 18.224], [-9.709, -4.106, 18.264], [-4.389, -6.567, 18.772], [-2.047, -1.956, 18.834], [-8.169, -1.979, 18.835], [-10.518, -6.618, 18.827], [-7.425, -6.62, 18.824], [-5.101, -1.977, 18.868], [-8.988, -0.167, 20.568], [-11.31, -4.804, 20.588], [-8.218, -4.817, 20.58], [-5.933, -0.17, 20.583], [-2.762, -0.215, 20.611], [-5.085, -4.847, 20.598], [-8.994, -7.328, 21.17], [-6.684, -2.7, 21.175], [-3.571, -2.712, 21.176], [-5.908, -7.362, 21.144], [-12.0, -7.31, 21.202], [-9.678, -2.682, 21.242]]}}], "notes_on_the_results": {"notes": ["in cells 1 and 2 the two interfaces together are rich in the semiconductor's anions, as the search could choose among a face's endings and add atoms; a real contact with fewer to draw on could have another barrier", "at electron barriers under 0.12 eV the Fermi level is inside r²SCAN's own conduction band, whose electrons may hold the barrier up", "the search could add or remove atoms at the chemical potentials given, as if from a reservoir, and the interface energy includes what that gained; had the two crystals been their only source, with pure elements left over, the same cells would give 1.30 J/m², or less if those elements reacted in turn", "the calculated gap is 0.2 to 0.4 eV narrower than the measured one"]}, "run_times": ["structure search with the learned potential PET-MAD, 2 runs (129 to 133 atoms): 663 to 669 s each on 16 vCPUs (AMD EPYC, Intel Xeon).", "r²SCAN relaxation in our DFT code, 2 runs (129 to 133 atoms): 272 to 282 s each on 16 vCPUs (AMD EPYC).", "r²SCAN single point in our DFT code (129 atoms): 796 s on 60 vCPUs (Intel Xeon).", "r²SCAN single point in our DFT code (133 atoms): 178 s on 60 vCPUs (AMD EPYC)."]}